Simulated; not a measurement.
{"formula": "PtSn", "space_group": "Pnma", "property": "plasma frequency and Fermi velocity", "method": {"name": "r²SCAN", "program": "The DFT code and BoltzTraP2 26.3.1", "known_error": "In our tests on 28 metals, its plasma frequencies missed the measured ones by 13% in the median and were mostly too high, most of all in the magnets Fe and FeSn, at 1.7 and 2.6 times the measured."}, "notes": ["BoltzTraP2 interpolated the bands from 564 irreducible k-points. The sums over the Fermi surface are at 300 K, without spin–orbit coupling. The plasma frequency is Drude's, unscreened. All electrons are taken to have one mean free path λ, which isn't calculated. Correlations that make electrons heavier are left out."], "values": {"plasma_frequency_eV": 4.74, "rms_fermi_velocity_1e5_m_per_s": 8.72, "resistivity_times_mean_free_path_1e-16_ohm_m2": 19.9, "lowest_plasma_frequency_eV": 4.21, "highest_plasma_frequency_eV": 5.08, "resistivity_times_mean_free_path_along_best_axis_1e-16_ohm_m2": 17.8, "resistivity_times_mean_free_path_along_worst_axis_1e-16_ohm_m2": 23.9}, "structure": {"cell": {"a": 6.158, "b": 3.974, "c": 6.401}, "sites": [["Pt", "4c", 0.0078, 0.25, 0.1929], ["Sn", "4c", 0.1927, 0.25, 0.5934]], "relaxed_in": "r²SCAN", "starting_structure": "a calculated one from the Alexandria database"}, "ground_state": {"method": "r²SCAN", "program": "dft", "energy_above_hull_meV_per_atom": 77, "magnetic_order": "none"}, "notes_on_the_results": {"notes": ["The plasma frequency is 5.08 eV along b, 4.90 along a and 4.21 along c, with a root mean square of 4.74. On their own k-mesh, these sums have 0.22 states per eV and atom at the Fermi level.", "The resistivity times λ is 17.8 × 10⁻¹⁶ Ω m² along b, 18.9 along a and 23.9 along c, with a harmonic mean of 19.9.", "The remaining notes are on the crystal's structure and ground state.", "The crystal lies 77 meV per atom above another structure of this formula, a measured one (COD 1539840) in space group P6_3/mmc."]}, "run_times": {"this_property": ["r²SCAN single point with band energies (8 atoms, 300 k-points, bands at 96 k-points): 28 s on 4 vCPUs (Intel Xeon).", "r²SCAN single point with band energies, 4 runs (8 atoms, 300 k-points): from 8 s (bands at 236 k-points) to 19 s (bands at 564 k-points) on 16 vCPUs, summing to 50 s.", "BoltzTraP2, band interpolation and Boltzmann transport, 3 runs (8 atoms, 4 bands): from 10 s (236 irreducible k-points) to 12 s (564 irreducible k-points) on 4 vCPUs (AMD EPYC), summing to 33 s.", "Together these used 17 vCPU-minutes."]}}